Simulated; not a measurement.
{"formula": "SrPb2As2", "space_group": "R-3m", "property": "orbital make-up of the electronic states", "method": {"name": "r²SCAN+rVV10, with Löwdin's projections of the states", "program": "our DFT code", "known_error": "In our tests on 61 crystals, our DFT code and VASP agreed within 0.05 eV on a centre and 1 point on a share nine times in ten, but another choice of orbitals often changes a share by 10 to 60% of itself, and typically moves a centre by 0.1 eV, or by 0.3 for an early metal's d and 0.7 for a metal's p."}, "notes": ["Our DFT code projects the states on free atoms' orbitals, made orthogonal by Löwdin's method, and our own script averages over energy, so counts and shares are approximate.", "A shell's centre is the mean energy of the middle 80% of its filled states, over all its element's atoms, and its marks are the means around their 10% and 90% points. Its count includes its share of the bonds, so a formally empty shell has one too.", "Energies are from the Fermi level, and states are counted down to −17 eV. A shell may have gaps between its marks, so its centre is a mean and needn't be a level. Weight in a distant band can pull a mark far out, and the centre too.", "Densities of states are of both spins, and are converged to about 5%, except beside narrow peaks and in dips. Those at the Fermi level are averaged over about 0.1 eV, so beside a steep edge they take in its tail.", "The rest of the states lies in shells that aren't named, such as most elements' outer s, or in no orbital, as between the atoms. Most metals' empty p shells aren't projected on, so their neighbours' counts and shares take in part of that weight.", "The empty d shell of Sr is projected on for the shares, and not for the counts.", "The d shell of Sr is wide enough to take in part of the neighbours' states, so its weight at the Fermi level can be too high.", "These states are calculated without spin–orbit coupling, which would split Pb 6p.", "The remaining notes are on the crystal's structure and ground state.", "The ground state's two gaps alone don't show whether spin–orbit coupling has inverted the bands."], "caution": "The crystal's structure or ground state is in some doubt; see the notes after the results.", "values": {"filled_shells": {"Pb 6s": {"electrons_per_atom": 1.8, "centre_eV": -8.5, "lower_mark_eV": -11.7, "upper_mark_eV": -3.5}, "Pb 6p": {"electrons_per_atom": 2.0, "centre_eV": null, "lower_mark_eV": null, "upper_mark_eV": -1.8}, "As 4s": {"electrons_per_atom": 1.7, "centre_eV": -10.85, "lower_mark_eV": -12.1, "upper_mark_eV": -7.6}, "As 4p": {"electrons_per_atom": 4.1, "centre_eV": -2.66, "lower_mark_eV": -5.7, "upper_mark_eV": -1.4}}, "states_at_the_fermi_level_per_eV_per_atom": 0.003, "mean_states_per_eV_per_atom_in_ranges_from_the_fermi_level": {"−1.5 to 0 eV": 0.2, "−0.3 to 0 eV": 0.015, "0 to 0.3 eV": 0.011, "0 to 1.5 eV": 0.37}, "shares_at_the_fermi_level_percent": {"As 4p": 57, "Pb 6p": 18, "Pb 6s": 14, "As 4s": 6, "Sr 4d": 3, "the rest": 3}, "states_at_the_fermi_level_per_eV_per_atom_of_its_element": {"Sr 4d": 0.001, "Pb 6s": 0.001, "Pb 6p": 0.002, "As 4s": 0.001, "As 4p": 0.005}}, "structure": {"cell": {"a": 4.295, "c": 28.141}, "sites": [["Sr", "3a", 0, 0, 0], ["Pb", "6c", 0, 0, 0.2143], ["As", "6c", 0, 0, 0.4016]], "relaxed_in": "r²SCAN+rVV10", "starting_structure": "a calculated one from the Alexandria database"}, "ground_state": {"method": "r²SCAN+rVV10", "program": "our DFT code", "energy_above_hull_meV_per_atom": 0, "magnetic_order": "none"}, "notes_on_the_results": {"notes": ["Part of Pb 6p lies far down, among the s bands, which pull its lower mark down to −10.3 eV, and can pull its centre too, which comes out at −3.66 eV, so neither is given as a value.", "Within 1.5 eV of the Fermi level the density of states, per eV and atom and averaged over about 0.1 eV, is highest (0.97) at +1.45 eV. Within 1.5 eV of the Fermi level it is lowest (0.001) at +0.05 eV.", "The remaining notes are on the crystal's structure and ground state.", "The ground state's bands, in r²SCAN+rVV10, touch or overlap only slightly, and that functional can close a real gap."]}, "run_times": {"this_property": ["Our DFT code, r²SCAN+rVV10 single point with density of states, 2 runs (5 atoms, 10×10×10 k-mesh, 18×18×18 k-mesh for the density of states): 32 to 33 s each on 16 vCPUs (Intel Xeon).", "Of these, the runs added for the analysis of the shells (methods run: r²SCAN+rVV10) used 8.5 vCPU-minutes.", "Of these, the runs added for the analysis of the Fermi level (methods run: r²SCAN+rVV10) used 8.8 vCPU-minutes.", "A calculation may also rest on runs that weren't added for it."]}}